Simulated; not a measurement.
{"formula": "LaZr2Ag", "space_group": "P4mm", "property": "Bader charges", "method": {"name": "r²SCAN, with Bader's analysis of the density", "program": "our DFT code", "known_error": "In our tests on over 100 crystals, our DFT code's and VASP's mean charges of an element differed by 0.01 e in the median, and by about 0.3 e at most, in perchlorates, where our DFT code's match a calculation with all the electrons."}, "notes": ["A Bader charge is not an oxidation state: in a salt it's usually smaller, and in an alloy it also counts how the atoms share the space.", "Our own script averages the atoms' charges, and gives any maximum of the density on a bond between two like atoms of a non-metal or metalloid to those atoms.", "Electrons between the atoms, as in an electride, count as an atom's unless the density has a maximum there."], "caution": "Some of these results are doubtful; see the notes after them.", "structure": {"cell": {"a": 3.33, "c": 9.019}, "sites": [["La", "1a", 0, 0, 0], ["Zr", "1a", 0, 0, 0.4637], ["Zr", "1b", 0.5, 0.5, 0.6901], ["Ag", "1b", 0.5, 0.5, 0.2631]], "relaxed_in": "r²SCAN", "starting_structure": "a calculated one from the Alexandria database"}, "values": {"mean_charges_e": {"La": 0.65, "Zr": null, "Ag": -1.12}, "mean_basin_volumes_Å3": {"La": 27.2, "Zr": 22.9, "Ag": 25.6}, "electrons_outside_the_atoms_per_formula_unit": null}, "ground_state": {"method": "r²SCAN", "program": "our DFT code", "energy_above_hull_meV_per_atom": 102, "magnetic_order": "none"}, "notes_on_the_results": {"notes": ["The density has maxima away from the nuclei, whose 0.25 electrons per formula unit belong to no atom.", "Some are so faint that a small change of the density could remove them. Zr has +0.36 e with them and about +0.24 without, so its charge is not settled."]}, "run_times": {"this_property": ["Our DFT code, r²SCAN single point with Bader charges (4 atoms, 1,960 k-points): 55 s on 4 vCPUs (Intel Xeon)."]}}